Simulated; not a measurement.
{"formula": "LiSbF6", "space_group": "R-3", "property": "point defect", "of": {"defect": "interstitial F"}, "method": {"name": "r²SCAN supercell at one k-point, searched from several starting structures in PBEsol, relaxed in VASP, given its energies by single points in our DFT code, corrected for its size, and set against HSE06's band edges", "program": "VASP 6.6.1 for the supercells' structures, with our DFT code for their energies, our DFT code for the band edges and the permittivity, and pydefect 0.10.1 for the correction", "known_error": "This sort of defect wasn't checked systematically, but donors' levels deeper than 0.1 eV were 0.4 eV from measured ones on average, and anion vacancies' 0.6 eV; formation energies were 0.5 eV off for Schottky and Frenkel pairs, nearly all in halides, and a like calculation of neutral oxygen vacancies was 0.8 eV off. All those tests but the oxygen vacancies' had VASP's energies for the supercells, and not our DFT code's. The cells weren't relaxed again in our DFT code, which would usually change the energies only slightly. A capture's relaxation and emission peak are more sensitive to that."}, "notes": ["Charges from +1 to −1 were calculated, in a supercell of 64 atoms whose images lie 10.2 Å apart. There, at one mean-value k-point, away from Γ, VASP relaxed nine defect structures with PBEsol, and then, with r²SCAN, the best at each charge that the defect held. A relaxation stops, often at its first step in the second functional, once it is predicted to gain under 4 meV more in the first or 8 meV in the second, and that gain is counted. One that runs out of steps may have up to 50 meV left. The size correction (after Kumagai and Oba) uses a static permittivity of 4.7 to 5.2 by axis.", "The remaining notes are on the crystal's structure and ground state.", "The gap of a halide in r²SCAN is typically 25 to 35% too narrow, by our tests."], "caution": "Some of these results are doubtful; see the notes after them.", "structure": {"cell": {"a": 5.09, "c": 13.609}, "sites": [["Li", "3a", 0, 0, 0], ["Sb", "3b", 0, 0, 0.5], ["F", "18f", 0.0113, 0.3856, 0.2471]], "relaxed_in": "r²SCAN", "starting_structure": "a calculated one from the Materials Project"}, "values": {"host_band_gap_eV": 7.76, "stable_charges": [1, 0, -1], "transition_levels": [{"charges": "+1/0", "above_valence_band_eV": 1.84, "below_conduction_band_eV": 5.92}, {"charges": "0/-1", "above_valence_band_eV": 3.58, "below_conduction_band_eV": 4.18}], "formation_energy_with_fermi_level_at_valence_band_top_eV": {"+1": 0.72, "0": 2.56, "-1": 6.14}, "formation_energy_with_fermi_level_in_mid_gap_eV": 2.26, "growth_for_these_energies": {"favours_the_defect": "most", "chemical_potentials_from_elements_at_0_K_eV": {"F": -1.09}, "in_equilibrium_with": ["F₂ gas at 1000 K and 1 bar"]}, "opposite_growth": {"chemical_potentials_from_elements_at_0_K_eV": {"F": -2.81}, "in_equilibrium_with": ["solid LiSbF₄ from the Materials Project"], "adds_to_formation_energy_eV": 1.72}, "unpaired_electrons": {"+1": 0, "0": 1, "-1": 0}, "capture_of_a_carrier": {"charge_before": 0, "captures": "electron", "zero_phonon_line_eV": 4.18, "relaxation_energy_eV": null, "mean_phonon_energy_meV": null, "huang_rhys_factor": null, "classical_barrier_to_nonradiative_capture_eV": null, "emission_peak_if_radiative_eV": null, "emission_width_at_300_K_eV": null}}, "ground_state": {"method": "r²SCAN", "program": "our DFT code", "energy_above_hull_meV_per_atom": 0, "magnetic_order": "none"}, "notes_on_the_results": {"notes": ["Aligned by the mean electrostatic potential, HSE06's valence-band top lies 1.16 eV below r²SCAN's, and its conduction-band bottom 0.48 eV above r²SCAN's, whose gap is 6.12 eV with the supercell's settings. These values leave out spin–orbit coupling, which hardly changes the ground state's gap. Unless it is said below, a deep level stays put while those edges move, so its depth changes by that edge's shift.", "The formation energies and levels are from single points in our DFT code with r²SCAN, at the same k-point, on the structures that VASP relaxed: the perfect cell's and the defect's at charges of +1, 0 and −1. The elements' energies are our DFT code's too, as the chemical potentials are. The structures, the spins, the orbitals that decide which states count and the relaxation that follows a capture are VASP's. So are r²SCAN's own gap and band edges above, and the energy by which the perfect crystal traps a carrier, which therefore compares only roughly with the energies here.", "At a charge of −1, it has 1 Sb at 1.93 Å and 3 F at 2.34 Å. At a charge of 0, with one unpaired electron and 90% of the atoms' spin on two F, it has 2 F at 1.91 to 2.31 Å, 1 Li at 2.03 Å and 1 Sb at 2.07 Å, and one F atom has moved 1.1 Å away from it. At a charge of +1, it has 2 F at 1.70 Å.", "From its element at 0 K, whatever else that would form, it costs 1.09 eV less.", "At a charge of 0 the defect can capture an electron from the conduction-band bottom, which frees 4.18 eV. The energy that the atoms then give to phonons is too sensitive to the small forces that were left on the initial structure, so it isn't given, and nor is what follows from it. Any error in HSE06's gap passes into these energies. The electron is taken from its band's edge, though by this method it first traps itself in this crystal, by 1.34 eV, which would lower the zero-phonon line by as much.", "F₂ is taken as no richer than at 1000 K and 1 bar, and all else is at 0 K. With the Fermi level less than 1.62 eV below the conduction-band bottom its energy is below zero, so it would form until it had pushed the Fermi level back.", "By this method, the last hole at a charge of +1 is bound hardly more deeply, if at all, than one that traps itself in the perfect crystal, which gains 1.75 eV with its self-interaction avoided. So it may belong or pass to the host, and that charge may not be stable. Each charge's spin was chosen at a k-point that splits degenerate levels, and in PBEsol unless another came close there, so a higher one may be the true one. Only its likeliest places were calculated, so a lower one may have been missed. Only the nearest neighbours are listed, so longer bonds may be left out. HSE06 often makes so wide a gap too narrow, by a few tenths of an eV or, in the widest, by over 2 eV, so levels may lie further from one edge or both than is given, and one just inside the true gap may be missed. The edges' error also passes into the formation energies of charged states, and of those with a shallow or localised carrier.", "The remaining notes are on the crystal's structure and ground state.", "Learned potentials relaxed some other structures of this formula and put them higher, and DFT didn't calculate them, so one may still be lower."]}, "run_times": {"this_property": ["Our DFT code, r²SCAN single point (8 atoms, 98 k-points): 5 s on 4 vCPUs (AMD EPYC).", "Our DFT code, HSE06 single point with band energies (8 atoms, 4×4×4 k-mesh, bands at 1 k-point): 11 s on 16 vCPUs (AMD EPYC).", "Our DFT code, r²SCAN single point with band energies (8 atoms, 6×6×6 k-mesh, bands at 4 k-points): 4 s on 4 vCPUs (AMD EPYC).", "Our DFT code, r²SCAN DFPT Γ-point phonons, permittivity and Born charges with their ground state (8 atoms, 98 k-points, further k-points of its own for the field's response): 11 s on 16 vCPUs (AMD EPYC).", "pydefect, finite-size charge corrections, 11 runs: 2 to 3 s each on 4 vCPUs (AMD EPYC), summing to 25 s.", "Our DFT code, r²SCAN single point, 4 runs (1 k-point): from 15 s (64 atoms) to 36 s (65 atoms, spin-polarised) on 4 vCPUs (Intel Xeon), summing to 87 s.", "Its runs, timed or not, include those on the perfect crystal, and any on an element, but not those behind its hull of competing phases."]}}